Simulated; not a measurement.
{"formula": "NiAl", "space_group": "Pm-3m", "property": "phonon spectrum", "method": {"name": "harmonic phonons by finite displacements in r²SCAN", "program": "The DFT code for the forces and phonopy 4.13 for the interpolation, with our own scripts for the force constants and sums", "known_error": "In our tests on crystals that r²SCAN makes metals without moments, the entropy at 298 K was typically 2% from the measured one and at worst 13% too low (13 crystals), the highest optical frequency at Γ, without any longitudinal shift, typically 4% and at worst 14% (14), and the zone's boundary wasn't tested."}, "notes": ["The force constants are from frozen waves at 10 distinct wavevectors, on a superlattice that is at least 11 Å across.", "The electrons are smeared by 0.15 eV, which weakens any anomaly that comes from the Fermi surface.", "The sums over the modes are given whether or not the crystal survives to each temperature, and leave out anharmonicity, thermal expansion and the electrons' part.", "The k-points can move a metal's low modes far: in our tests a denser mesh raised one by half in one metal, and made a large imaginary one real in another.", "An instability that the Fermi surface causes between the calculated wavevectors could be missed, as could a weak one to a uniform strain.", "The Debye temperature is that of a Debye spectrum with the same mean frequency, and can lie far from the usual one, which rests on the sound waves.", "The dispersion's lines are in the reciprocal axes of the conventional cell, and run from Γ up to the wave that doubles the primitive cell. A point with * is interpolated, which is least sure for the lowest branches, and can make a real mode imaginary."], "caution": "The crystal's structure or ground state is in some doubt; see the notes after the results.", "values": {"has_imaginary_modes": false, "highest_frequency_cm-1": 380, "optical_frequencies_at_gamma_cm-1": [309, 309, 309], "frequencies_at_zone_boundary_cm-1": {"M": [139, 139, 201, 269, 363, 363], "R": [176, 176, 176, 349, 349, 349], "X": [177, 177, 213, 277, 277, 380]}, "dispersion_cm-1": {"(ζ, 0, 0)": {"ζ = 0": [0, 0, 0, 308, 308, 308], "ζ = 1/8*": [68, 68, 81, 305, 305, 316], "ζ = 1/4": [125, 125, 148, 295, 295, 339], "ζ = 3/8*": [163, 163, 195, 283, 283, 368], "ζ = 1/2": [177, 177, 213, 277, 277, 380]}, "(ζ, ζ, 0)": {"ζ = 0": [0, 0, 0, 308, 308, 308], "ζ = 1/8*": [39, 93, 132, 301, 308, 317], "ζ = 1/4": [82, 160, 177, 285, 330, 336], "ζ = 3/8*": [123, 157, 193, 272, 356, 357], "ζ = 1/2": [139, 139, 201, 269, 363, 363]}, "(ζ, ζ, ζ)": {"ζ = 0": [0, 0, 0, 308, 308, 308], "ζ = 1/8*": [74, 74, 161, 302, 313, 313], "ζ = 1/4": [122, 122, 182, 326, 326, 329], "ζ = 3/8*": [156, 156, 165, 342, 342, 347], "ζ = 1/2": [176, 176, 176, 349, 349, 349]}}, "density_of_states": {"bin_width_cm-1": 20, "percent_of_modes": [0, 0, 1, 1, 2, 3, 8, 14, 13, 8, 0, 0, 0, 3, 9, 9, 8, 12, 8, 0]}, "mean_frequency_cm-1": 238, "mean_frequency_by_element_cm-1": {"Ni": 170, "Al": 307}, "debye_temperature_of_the_mean_frequency_K": 457, "widest_gap_cm-1": 56, "branch_groups": [{"branches": 3, "range_cm-1": [0, 213], "kinetic_energy_percent": {"Ni": 90}}, {"branches": 3, "range_cm-1": [269, 380], "kinetic_energy_percent": {"Al": 90}}], "zero_point_energy_meV_per_atom": 44.3, "vibrational_free_energy_meV_per_atom": {"50 K": 44, "100 K": 42, "200 K": 30, "298 K": 9, "600 K": -98, "1000 K": -298}, "vibrational_entropy_J_per_K_mol_atoms": {"50 K": 1.2, "100 K": 6.1, "200 K": 16.8, "298 K": 25.1, "600 K": 41.5, "1000 K": 54.0}, "isochoric_heat_capacity_J_per_K_mol_atoms": {"50 K": 3.5, "100 K": 11.1, "200 K": 19.3, "298 K": 22.1, "600 K": 24.2, "1000 K": 24.7}, "isochoric_specific_heat_at_298_K_J_per_g_K": 0.516, "mean_on_site_force_constant_N_per_m": {"Ni": 112, "Al": 156}, "rms_displacement_along_one_axis_at_298_K_Å": {"Ni": 0.079, "Al": 0.072}, "rms_displacement_along_one_axis_at_0_K_Å": {"Ni": 0.043, "Al": 0.048}}, "measured": ["The measured heat capacity is 22.95 J/(K·mol of atoms), at 300 K (quoted by Nath et al., arXiv:1603.06924, 2016).", "A measured heat capacity is at constant pressure, and so tends to lie above one at constant volume. It also includes any share of the spins and of the conduction electrons.", "Measured: heat capacity 45.9 J/(mol K), or 22.95 J/(K·mol of atoms) (300 K).", "Measured: heat capacity 10.984 cal/(mol K) (298 K).", "Measured: standard entropy 54.1 J/(mol K) (cubic, 298 K).", "Measured: standard entropy 12.93 cal/(mol K) (CsCl type, 298 K)."], "structure": {"cell": {"a": 2.863}, "sites": [["Ni", "1a", 0, 0, 0], ["Al", "1b", 0.5, 0.5, 0.5]], "relaxed_in": "r²SCAN", "starting_structure": "a measured one from the Crystallography Open Database"}, "ground_state": {"method": "r²SCAN", "program": "dft", "energy_above_hull_meV_per_atom": 0, "magnetic_order": "none"}, "notes_on_the_results": {"notes": ["The zone's boundary is listed only where a wave doubles the cell. The softest mode there has 84% of its kinetic energy on Ni and 16% on Al. Ni moves furthest.", "The remaining notes are on the crystal's structure and ground state.", "Learned potentials relaxed some other structures of this formula and put them higher, and DFT didn't calculate them, so one may still be lower."]}, "run_times": {"this_property": ["r²SCAN single point (2 atoms, 24×24×24 k-mesh): 8 s on 4 vCPUs (Intel Xeon).", "r²SCAN single point, 11 runs: from 14 s (2 atoms, 24×24×24 k-mesh) to 97 s (8 atoms, 3,456 k-points) on 16 vCPUs, summing to 11 min.", "phonopy, phonon spectrum and thermal properties from given force constants (2 atoms): 2 s on 4 vCPUs (AMD EPYC).", "phonopy, phonon density of states from given force constants (2 atoms): 2 s on 4 vCPUs (AMD EPYC).", "phonopy, phonon dispersion from given force constants (2 atoms): 3 s on 4 vCPUs (AMD EPYC).", "Together these used 2.8 vCPU-hours."]}}